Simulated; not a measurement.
{"film": "amorphous GeSe", "guest": "Ca", "method": "Plane-wave PAW DFT in our DFT code, at Γ, in fixed periodic cells with one added atom of the guest. Many starts were proposed by a learned potential, and r²SCAN found every structure here, with a cutoff of 330 eV, coarse grids and a held total spin. Energies are single points at those structures, with a free spin and the program's search for lower electronic states, in r²SCAN, r²SCAN+rVV10 and PBEsol at 570 eV, and in HSE06 and DD-PBE0 at 510 eV. (The cutoffs are smooth, and the program's warnings quote their upper ends, 10% higher.) Another method may prefer another site, spin or path than r²SCAN's. DD-PBE0 is PBE0 with 1/ε∞ of exact exchange, here 0.11. A full shell with a wide gap was tested for a magnetic state only in r²SCAN. There is no spin–orbit coupling, and no thermal or zero-point term. A cell's highest filled and lowest empty Kohn–Sham levels are given where they lie at the guest, shifted for its images, which can put them outside the gap.", "cells": "The film is modelled by 6 periodic cells, with no surface, which were chosen from 10 for a low energy and a wide gap. First a learned NEP potential quenched them from the melt at a median rate of about 0.5 K/ps under 0.3 GPa, and the learned PET-MAD-S 1.6 annealed those. r²SCAN, in an earlier build of our DFT code, then aged each by keeping whichever of over 100 local disturbances lowered it, and r²SCAN+rVV10 relaxed it to zero stress. This record uses 2 of them.", "check_against_measurements": "We found no measured energy of solution or charge level to check these against. In As₂Se₃, cells with Cu, Ag or Au are stablest at −1 at mid-gap, while tracers of all three drift as about +1 in the real glass. In HSE06, +1 lies under 0.1 eV higher (4% of the gap or less). The guest's Bader charge is nearly the same at both, so the glass holds the two further electrons. Ten ions' bonds in silica, two silicate glasses and As₂Se₃ were a mean of 3.7% from those in X-ray absorption, and mostly too long, which missed our mark of 3%. The measured ions have compensating charges nearby, which these lack, and six are in a glass of another composition.", "known_errors": "Cells scatter by a median 0.14 eV, and in 10 trials another seed's first search moved the stablest energy by a mean of 0.15 eV (each about 6% of a typical one), and at worst by 0.65 eV. In cells four times as large, 9 energies at charge +1 moved by a mean of 0.02 eV (about 1%), 16 at +2 by 0.10 eV (2%), and 10 at higher charges by 0.25 eV (5%), and at worst by 0.53 eV. About a tenth of charged sites have a potential that is centred away from the guest, and can be further off. VASP's r²SCAN, at the same structures, differed from 21 energies of solution by a mean of 0.04 eV (1.5%). A search twice as hard found a site over 0.1 eV lower for 16 of 81 charges, and ended that much higher for 3. Real films have rarer and deeper sites, and other defects, than a few small cells do, and their density may differ.", "film_alone": {"atoms_in_a_cell": {"Ge": 52, "Se": 52}, "density_g_per_cm3": 4.72, "r²SCAN_permittivity_at_Γ_as_a_median_of_three_cells": {"static": 15.19, "optical": 8.98}, "gap_at_Γ_eV": {"r²SCAN": 0.98, "r²SCAN+rVV10": 0.97, "PBEsol": 0.78, "HSE06": 1.33, "DD-PBE0": 1.3}}, "definitions": "An energy of solution is that of moving one atom from its own crystal (fcc Ca, relaxed in each semilocal method on a dense mesh), or from the vacuum, to the lowest site found in a cell. Any electrons go to or from the middle of that method's gap. A real contact sets another Fermi level, and each eV higher adds the charge × 1 eV, so a negative energy needn't mean that the metal dissolves. A charge is the whole cell's, and needn't be the guest's oxidation state. Its images are corrected by Kumagai and Oba's scheme. Charges from 0 to +2 were tried. A learned potential relaxed over 100 starts in a cell, in its voids and its bonds, and at each charge r²SCAN relaxed the lowest few and some others. The guest replaces no atom, so a slow reaction with the film could end lower. A charge has values only if r²SCAN leaves no loose electron, hole or spin in the film in at least half of the cells, though the film's own bonds may take up or give a pair of electrons. A level under 0 or over the gap lies in a band. Two of the film's atoms count as bonded up to 0.33 Å over their covalent radii's sum, unless both are Si, Ge, B or P and they share two or more N, O or C neighbours. A bond is listed as broken or made only if their distance also changes by over 0.5 Å, and a metal's contacts with metals, Si or Ge aren't listed.", "stablest_charge_at_mid-gap": {"r²SCAN": "0", "r²SCAN+rVV10": "0", "PBEsol": "0", "HSE06": "0", "DD-PBE0": "0"}, "its_mean_energy_of_solution_eV": {"from_its_crystal": {"r²SCAN": -3.53, "r²SCAN+rVV10": -3.71, "PBEsol": -3.43}, "from_the_free_atom": {"r²SCAN": -5.64, "r²SCAN+rVV10": -5.94, "PBEsol": -5.54, "HSE06": -5.19, "DD-PBE0": -5.1}}, "mean_charge_levels_over_the_valence_edge_eV": {"r²SCAN": {"+2/0": 0.24}, "r²SCAN+rVV10": {"+2/0": 0.23}, "PBEsol": {"+2/0": 0.17}, "HSE06": {"+2/0": 0.41}, "DD-PBE0": {"+2/0": 0.42}}, "methods_agree_on": {"the_stablest_charge": true, "the_sign_from_its_crystal": true, "the_sign_from_the_free_atom": true}, "by_charge": {"0": {"mean_from_its_crystal_eV": {"r²SCAN": -3.53, "r²SCAN+rVV10": -3.71, "PBEsol": -3.43}, "mean_from_the_free_atom_eV": {"r²SCAN": -5.64, "r²SCAN+rVV10": -5.94, "PBEsol": -5.54, "HSE06": -5.19, "DD-PBE0": -5.1}, "r²SCAN_lowest_sites": {"cell 1": {"from_its_crystal_eV": -3.71, "film's_bonds_changed": {"broken": {"Ge–Se": 3}, "made": {"Ge–Ge": 1, "Ge–Se": 2}}, "neighbours_Å": "Se 2.93, Se 2.93, Se 2.96, Se 2.98, Se 2.98, Se 3.10", "guest's_Bader_charge_e": 1.51, "cell's_moment_μB": 0, "atoms_within_3.6_Å_of_the_guest_xyz": "Se 1.23 -0.49 -2.61; Se -1.17 0.79 2.57; Se -2.42 -1.29 -1.12; Se -0.97 2.20 -1.76; Se 1.24 -2.23 1.54; Se 2.30 2.09 0.06"}, "cell 2": {"from_its_crystal_eV": -3.36, "film's_bonds_changed": {"broken": {"Ge–Ge": 1, "Ge–Se": 3}, "made": {"Ge–Se": 4, "Ge–Ge": 1}}, "neighbours_Å": "Se 2.89, Se 2.94, Se 2.97, Se 3.16, Ge 3.22, Se 3.28, Se 3.29", "guest's_Bader_charge_e": 1.52, "cell's_moment_μB": 0, "atoms_within_3.6_Å_of_the_guest_xyz": "Se 2.77 -0.23 -0.79; Se -1.66 -0.31 -2.41; Se -2.74 -0.36 1.10; Se -0.57 -3.08 -0.37; Ge -1.23 2.94 0.45; Se -0.14 -1.43 2.95; Se 0.60 2.55 -2.00"}}}, "+2": {"mean_from_its_crystal_eV": {"r²SCAN": -3.03, "r²SCAN+rVV10": -3.19, "PBEsol": -3.0}, "mean_from_the_free_atom_eV": {"r²SCAN": -5.14, "r²SCAN+rVV10": -5.42, "PBEsol": -5.11, "HSE06": -4.67, "DD-PBE0": -4.64}, "r²SCAN_lowest_sites": {"cell 1": {"from_its_crystal_eV": -3.1, "charge_correction_in_that_eV": 0.41, "film's_bonds_changed": {"broken": {"Ge–Se": 3}, "made": {"Ge–Ge": 1, "Ge–Se": 2}}, "neighbours_Å": "Se 2.93, Se 2.94, Se 2.99, Se 3.00, Se 3.04, Se 3.05", "guest's_Bader_charge_e": 1.52, "cell's_moment_μB": 0, "atoms_within_3.6_Å_of_the_guest_xyz": "Se -1.28 0.83 2.50; Se 0.90 -0.63 -2.72; Se -2.48 -1.50 -0.74; Se -1.13 2.17 -1.74; Se 1.22 -2.09 1.84; Se 2.11 2.20 0.18"}, "cell 2": {"from_its_crystal_eV": -2.96, "charge_correction_in_that_eV": 0.44, "film's_bonds_changed": "none", "neighbours_Å": "Se 2.87, Se 2.92, Se 2.93, Se 3.15, Se 3.23, Ge 3.27, Se 3.44", "guest's_Bader_charge_e": 1.52, "cell's_moment_μB": 0, "atoms_within_3.6_Å_of_the_guest_xyz": "Se 2.77 0.02 -0.73; Se -1.52 -0.26 -2.48; Se -2.71 -0.47 1.00; Se -0.42 -3.09 -0.42; Se 0.04 -1.44 2.89; Ge -1.11 3.05 0.34; Se 0.71 2.67 -2.05; Se 1.29 2.90 1.65"}}}}, "charges_with_no_value": {"+1": "In r²SCAN a hole lies in the film, or in a new bond between its anions, in most or all of the cells."}, "doubts": ["Some of these results are doubtful; see the notes after them."], "notes_on_the_results": {"doubts": ["No lower charge than the stablest was tried."]}, "run_times": ["the guest's starting places, by geometry alone, 2 runs: 9 to 11 s each on 4 vCPUs (AMD EPYC 9755).", "relaxations with a learned potential, and not DFT, 12 runs (105 atoms): 4 to 20 s each on one shared H100.", "relaxations at each charge, in r²SCAN at the searches' cutoff, in our DFT code, 2 runs (105 atoms): 80 to 102 s each on one H100.", "single points in r²SCAN, then r²SCAN+rVV10, then PBEsol, with the search for lower states, in our DFT code, 6 runs (104 to 105 atoms): 242 to 589 s each on 8 vCPUs (AMD EPYC, AMD EPYC 9755).", "single points in HSE06, then DD-PBE0, with the search for lower states, in our DFT code, 2 runs (104 atoms): 42 to 49 s each on one H200.", "relaxations at each charge, in r²SCAN at the searches' cutoff, in our DFT code, 2 runs (105 atoms): 210 to 521 s each on 4 vCPUs (AMD EPYC 9755).", "single points in HSE06, then DD-PBE0, with the search for lower states, in our DFT code, 4 runs (105 atoms): 42 to 51 s each on one H100.", "relaxations of the film with the guest taken out, in r²SCAN at the searches' cutoff, in our DFT code, 2 runs (104 atoms): 488 to 1,249 s each on 4 vCPUs (AMD EPYC 9755).", "single points in r²SCAN, with the search for lower states, in our DFT code, 2 runs (104 atoms): 198 to 431 s each on 8 vCPUs (AMD EPYC 9755).", "the free atom in r²SCAN, in our DFT code (1 atoms): 54 s on 8 vCPUs (AMD EPYC).", "the free atom in r²SCAN+rVV10, in our DFT code (1 atoms): 56 s on 8 vCPUs (AMD EPYC).", "the free atom in PBEsol, in our DFT code (1 atoms): 7 s on 8 vCPUs (AMD EPYC).", "the free atom in HSE06, in our DFT code (1 atoms): 33 s on 8 vCPUs (AMD EPYC).", "the free atom in DD-PBE0, in our DFT code (1 atoms): 72 s on 8 vCPUs (Intel Xeon).", "the guest's own crystal, relaxed in r²SCAN, in our DFT code (1 atoms): 35 s on 8 vCPUs (AMD EPYC).", "the guest's own crystal, relaxed in r²SCAN+rVV10, in our DFT code (1 atoms): 47 s on 8 vCPUs (AMD EPYC).", "the guest's own crystal, relaxed in PBEsol, in our DFT code (1 atoms): 14 s on 8 vCPUs (AMD EPYC)."]}